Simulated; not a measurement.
{"formula": "Sc2ZrPtO", "space_group": "P4/mmm", "property": "relaxed structure and formation energy", "method": {"name": "r²SCAN", "program": "dft", "known_error": "On compounds other than oxides and halides in our tests, it missed measured formation enthalpies by 0.06 eV per atom and volumes by 1.6% on average. Its competing phases and elements may have used any of our builds. Put on one zero, their energies agreed within 0.13 meV per atom in nine of ten, but about one magnetic run in fifty ended in another state."}, "notes": ["A learned potential took the relaxation's first steps, and DFT finished it. No distortion of lower symmetry was looked for, except any that an order of spins or orbitals brings, so the crystal may be unstable against one.", "The values with spin–orbit coupling rest on a further run, with no atom moved. All the others leave it out.", "The hull is built from a list of measured and predicted phases of these elements, in the same method. Most of those were relaxed by a learned potential and then loosely by DFT, which in a few left the potential's cell as it was.", "In our tests the cohesive energies of 22 transition metals missed by 0.4 eV per atom on average, and a compound carries its elements' errors in proportion.", "The states at the Fermi level are averaged over about 0.1 eV.", "The formation energy is relative to hcp Sc (ferromagnetic in r²SCAN, unlike the real metal; the moments lower that metal by about 40 meV per Sc atom), ω-Zr (lower in r²SCAN than its usual form), fcc Pt and O₂ molecules.", "Our list of phases has no other structure of this formula, so none was compared."], "structure": {"cell": {"a": 4.29, "c": 4.428}, "sites": [["Sc", "2e", 0, 0.5, 0.5], ["Zr", "1a", 0, 0, 0], ["Pt", "1c", 0.5, 0.5, 0], ["O", "1b", 0, 0, 0.5]], "relaxed_in": "r²SCAN", "before_relaxation": {"source": "a calculated one from the Alexandria database", "space_group": "P4/mmm", "cell": {"a": 4.315, "c": 4.454}, "sites": [["Sc", "2e", 0, 0.5, 0.5], ["Zr", "1a", 0, 0, 0], ["Pt", "1c", 0.5, 0.5, 0], ["O", "1b", 0, 0, 0.5]]}}, "values": {"formation_energy_eV_per_atom": -1.774, "energy_above_hull_meV_per_atom": 118, "cohesive_energy_eV_per_atom": 6.23, "band_gap_eV": 0.0, "states_at_fermi_level_per_eV_per_atom": 0.75, "unenhanced_sommerfeld_coefficient_mJ_per_K2_per_mol_of_atoms": 1.78, "density_g_per_cm3": 7.99, "volume_Å3_per_atom": 16.3, "magnetic_order": "none", "formation_energy_with_spin_orbit_eV_per_atom": -1.775, "band_gap_with_spin_orbit_eV": 0.0, "states_at_fermi_level_with_spin_orbit_per_eV_per_atom": 0.75, "dimensions_of_bonding": 3, "is_polar": false, "nearest_neighbours_Å": {"Sc–O": 2.14, "Zr–O": 2.21, "Zr–Pt": 3.03}, "neighbours": {"Sc": "2 O at 2.14 Å (180° apart), 4 Sc at 3.03 Å, 4 Zr at 3.08 Å and 4 Pt at 3.08 Å", "Zr": "2 O at 2.21 Å (180° apart), 4 Pt at 3.03 Å and 8 Sc at 3.08 Å", "Pt": "4 Zr at 3.03 Å and 8 Sc at 3.08 Å [cuboctahedron]", "O": "4 Sc at 2.14 Å and 2 Zr at 2.21 Å [OSc₄Zr₂ octahedron]"}, "lowest_mixture_of_other_formulas": [{"formula": "ScZrPt", "space_group": "Pnma", "share_of_atoms": 0.45, "formation_energy_eV_per_atom": -0.979, "structure_is_from": "our own calculations"}, {"formula": "Sc2O3", "space_group": "Ia-3", "share_of_atoms": 0.25, "formation_energy_eV_per_atom": -3.857, "structure_is_from": "the Materials Project"}, {"formula": "Sc3PtO", "space_group": "I4/mcm", "share_of_atoms": 0.25, "formation_energy_eV_per_atom": -1.947, "structure_is_by_analogy": true}, {"formula": "Zr", "share_of_atoms": 0.05}], "energy_above_that_mixture_meV_per_atom": 118}, "notes_on_the_results": {"notes": ["No lower state came from starting with parallel or opposed spins."]}, "run_times": {"relaxation_and_ground_state": ["The learned potential PET-MAD, first guess at the structure, which DFT may not use (5 atoms): 17 s on 4 vCPUs (AMD EPYC).", "r²SCAN single point, 19 runs: from 4 s (5 atoms, 392 k-points, light settings) to 24 s (10 atoms, 192 k-points, spin-polarised, light settings) on 4 vCPUs (Intel Xeon), summing to 3.9 min.", "r²SCAN single point (10 atoms, 200 k-points, spin-polarised, light settings): 8 s on 16 vCPUs (Intel Xeon).", "r²SCAN relaxation (5 atoms, 432 k-points, 5 steps): 17 s on 4 vCPUs (Intel Xeon).", "r²SCAN single point with band energies (5 atoms, 588 k-points, bands at 249 k-points): 13 s on 4 vCPUs (Intel Xeon).", "r²SCAN single point with density of states (5 atoms, 250 k-points, 2,000-point k-mesh for the density of states): 12 s on 4 vCPUs (Intel Xeon).", "r²SCAN+SOC single point with density of states (5 atoms, 250 k-points, 2,000-point k-mesh for the density of states): 10 s on 16 vCPUs (Intel Xeon).", "Together these used 24 vCPU-minutes."]}}